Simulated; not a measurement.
{"formula": "KZn4(BO3)3", "space_group": "P2/c", "property": "the gap and the moments in a hybrid functional", "method": {"name": "a hybrid functional, starting from the crystal as relaxed in r²SCAN", "program": "dft", "settings": {"hybrid": "r2SCANh"}, "run_in": "r²SCANh", "as_run": ["The DFT code calculated the crystal as relaxed in r²SCAN, with no atom moved, in r²SCANh, which has 10% exact exchange at every range, with the rest of exchange and correlation from r²SCAN."], "in_general": "Bands and any moments are made self-consistent in the hybrid from the ground state's magnetic order, with atoms held and without spin–orbit coupling. The less a crystal screens, the more exact exchange it needs. In our tests against 125 nonmagnetic solids' measured gaps, HSE06 was mostly nearer where PBE0 gave under 5 eV, which averaged 0.5 too wide. PBE0 was nearer above. Beyond 6.5 eV both fell short. The DFT code gives the levels and the moments, and our own scripts find the band edges among them."}, "notes": ["The DFT code calculated the crystal as relaxed in r²SCAN, with no atom moved, in r²SCANh, which has 10% exact exchange at every range, with the rest of exchange and correlation from r²SCAN."], "structure": {"cell": {"a": 6.891, "b": 4.99, "c": 12.508, "beta": 92.81}, "sites": [["K", "2e", 0, 0.2012, 0.25], ["Zn", "4g", 0.208, 0.337, 0.5601], ["Zn", "4g", 0.4881, 0.1515, 0.1231], ["B", "2f", 0.5, 0.6557, 0.25], ["B", "4g", 0.1868, 0.1507, 0.9502], ["O", "2f", 0.5, 0.3793, 0.25], ["O", "4g", 0.039, 0.2497, 0.8882], ["O", "4g", 0.2576, 0.1091, 0.4337], ["O", "4g", 0.2742, 0.2943, 0.0347], ["O", "4g", 0.4072, 0.2066, 0.6674]], "relaxed_in": "r²SCAN", "starting_structure": "a measured one from the Crystallography Open Database"}, "values": {"band_gap_by_r²SCANh_in_eV": 4.38}, "notes_on_the_results": {"notes": ["Band gap (r²SCANh): 4.38 eV, indirect, from the zone-boundary point k = (0.5, 0.5, 0) to Γ. The least direct gap is 4.40 eV, at Γ. r²SCAN's own gap is 3.43 eV, from the zone-boundary point k = (0.5, 0.5, −0.5) to Γ, and its least direct gap is 3.45 eV. Here k is in the reciprocal axes of the conventional cell."]}, "run_times": {"this_calculation": ["r²SCANh single point with band energies (34 atoms, 18 k-points, bands at 6 k-points): 1.7 min on 16 vCPUs (Intel Xeon)."]}}